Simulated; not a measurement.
{"formula": "AlP2O6F", "space_group": "C2/c", "property": "electronic permittivity and Born charges", "method": {"name": "HSE06 perturbation theory, with the ions held, on the structure from r²SCAN", "program": "dft", "known_error": "In our tests of HSE06 on 19 crystals without moments, the electronic permittivity was typically 2% from the measured one, and at worst 35% too low."}, "notes": ["The indices and the reflectance, at normal incidence, hold well below the gap and above the vibrations, and the polarisability is by Clausius and Mossotti's relation. A single permittivity is a mean over directions, and the single index and the reflectance follow from the mean electronic permittivity. The principal indices are listed lowest first, and the birefringence is their spread.", "Tensors have x along a and y in the plane of a and b, and a Born tensor is that of the atom at its site's listed position, with a row for each direction of the field. An element's sites are numbered in the structure's order.", "The remaining notes are on the crystal's structure and ground state.", "The gap in r²SCAN is typically 20 to 30% too narrow, by our tests."], "caution": "Some of these results are doubtful; see the notes after them.", "values": {"electronic_permittivity": 2.3, "refractive_index": 1.52, "principal_refractive_indices": [1.513, 1.517, 1.52], "birefringence": 0.006, "reflectance_below_the_gap": 0.042, "electronic_polarisability_Å3_per_formula_unit": 8.92, "electronic_permittivity_tensor": [[2.29, 0, 0], [0, 2.31, 0], [0, 0, 2.3]], "born_charges_e": [{"site": "Al", "mean": 3.49, "tensor": [[3.78, 0, 0.29], [0, 3.55, 0], [0.34, 0, 3.14]]}, {"site": "P", "mean": 3.59, "tensor": [[3.34, 0.3, -0.15], [-0.4, 3.71, 0.53], [-0.18, -0.16, 3.71]]}, {"site": "O1", "mean": -1.52, "tensor": [[-2.0, 0.5, -0.27], [0.77, -1.5, 0.16], [-0.31, 0.19, -1.07]]}, {"site": "O2", "mean": -1.56, "tensor": [[-1.69, -0.68, -0.43], [-0.65, -1.77, -0.48], [-0.38, -0.34, -1.23]]}, {"site": "O3", "mean": -1.64, "tensor": [[-1.02, 0.3, 0.55], [0.23, -1.79, -0.7], [0.55, -0.89, -2.11]]}, {"site": "F", "mean": -1.21, "tensor": [[-1.05, 0, 0.32], [0, -0.86, 0], [0.31, 0, -1.73]]}]}, "structure": {"cell": {"a": 10.874, "b": 11.795, "c": 4.139, "beta": 111.33}, "sites": [["Al", "4e", 0, 0.231, 0.25], ["P", "8f", 0.237, 0.4183, 0.5657], ["O", "8f", 0.1257, 0.1187, 0.366], ["O", "8f", 0.1282, 0.3412, 0.3722], ["O", "8f", 0.2168, 0.4562, 0.9073], ["F", "4e", 0, 0.7678, 0.25]], "relaxed_in": "r²SCAN", "starting_structure": "a calculated one from the Alexandria database"}, "ground_state": {"method": "r²SCAN", "program": "dft", "energy_above_hull_meV_per_atom": 89, "magnetic_order": "none"}, "notes_on_the_results": {"notes": ["The structure's stability wasn't tested in HSE06. In r²SCAN a vibration at Γ is imaginary, at 302i cm⁻¹."]}, "run_times": {"this_property": ["HSE06 single point (20 atoms, 12 k-points): 11 s on 16 vCPUs (Intel Xeon).", "HSE06 DFPT permittivity and Born charges with their ground state (20 atoms, 12 k-points, further k-points of its own for the field's response): 52 s on 16 vCPUs (Intel Xeon).", "Together these used 17 vCPU-minutes."]}}